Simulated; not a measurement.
{"formula": "Ag2O3", "space_group": "Fdd2", "property": "point defect", "of": {"defect": "interstitial O"}, "method": {"name": "r²SCAN supercell at one k-point, searched from several starting structures in PBEsol, corrected for its size, and set against HSE06's band edges", "program": "VASP 6.6.1, with our DFT code for the band edges and the permittivity, and pydefect 0.10.1 for the correction"}, "notes": ["Charges from 0 to −2 were calculated, in a supercell of 80 atoms whose images lie 10.5 Å apart. There, at one mean-value k-point, away from Γ, VASP relaxed ten defect structures with PBEsol, and then, with r²SCAN, the best at each charge that the defect held. A relaxation stops, often at its first step in the second functional, once it is predicted to gain under 4 meV more in the first or 8 meV in the second, and that gain is counted. One that runs out of steps may have up to 50 meV left. The size correction (after Kumagai and Oba) uses a static permittivity of 9.2 to 15.6 by axis.", "Only its likeliest places were calculated, so a lower one may have been missed. Only the nearest neighbours are listed, so longer bonds may be left out.", "The remaining notes are on the crystal's structure and ground state.", "In our tests on oxides and fluorides of Cu or Ag that is beyond divalent, the gap in r²SCAN was typically 45 to 65% narrower than HSE06's, which may itself be too wide."], "caution": "Some of these results are doubtful; see the notes after them.", "structure": {"cell": {"a": 10.495, "b": 12.902, "c": 3.695}, "sites": [["Ag", "16b", 0.1175, 0.2035, 0], ["O", "8a", 0, 0, 0.0864], ["O", "16b", 0.0173, 0.3323, 0.1199]], "relaxed_in": "r²SCAN", "starting_structure": "a measured one from the Crystallography Open Database"}, "values": {"host_band_gap_eV": 1.75, "stable_charges": [0], "further_charges_may_be_stable": true, "transition_levels": [], "formation_energy_with_fermi_level_at_valence_band_top_eV": {"0": 1.18}, "formation_energy_with_fermi_level_in_mid_gap_eV": 1.18, "growth_for_these_energies": {"chemical_potentials_from_elements_at_0_K_eV": {"O": 0.0}, "in_equilibrium_with": ["the phases into which the crystal would decompose, in its place"]}}, "ground_state": {"method": "r²SCAN", "program": "our DFT code", "energy_above_hull_meV_per_atom": 86, "magnetic_order": "none"}, "notes_on_the_results": {"notes": ["Aligned by the mean electrostatic potential, HSE06's valence-band top lies 0.86 eV below r²SCAN's, and its conduction-band bottom 0.21 eV above r²SCAN's, whose gap is 0.68 eV with the supercell's settings. Unless it is said below, a deep level stays put while those edges move, so its depth changes by that edge's shift.", "The defect is neutral at every Fermi level, with no level in the gap.", "At a charge of 0, it has 1 O at 1.33 Å.", "By these energies the crystal can't form from O₂ at 1000 K and 1 bar (−1.10 eV for O), so, of the growths that its competing phases allow, the one that needs the least of that gas is taken, whether or not it is the best. These energies put the crystal 80 meV per atom above its competing phases of other formulas, so it is taken as level with them, which narrows the chemical potentials' range or fixes them.", "No run was made at a positive charge, since the search stops where PBEsol shows no level of the defect's own for more holes, so such a state isn't ruled out.", "No growth is in equilibrium with so unstable a crystal. Its own atoms' chemical potentials are on average 0.08 eV higher than those that are used, and one element's may be many times that, which would shift the formation energies, but not the levels."], "on_the_method": {"known_error": "This sort of defect wasn't checked systematically, but donors' levels deeper than 0.1 eV were 0.4 eV from measured ones on average, and anion vacancies' 0.6 eV; formation energies were 0.5 eV off for Schottky and Frenkel pairs, nearly all in halides, and a like calculation of neutral oxygen vacancies was 0.8 eV off."}}, "run_times": {"this_property": ["Our DFT code, r²SCAN single point (10 atoms, 81 k-points): 11 s on 4 vCPUs (AMD EPYC).", "Our DFT code, HSE06 single point with band energies (10 atoms, 192 k-points, bands at 5 k-points): 1.9 min on 16 vCPUs (AMD EPYC).", "Our DFT code, r²SCAN single point with band energies (10 atoms, 192 k-points, bands at 4 k-points): 13 s on 4 vCPUs (AMD EPYC).", "Our DFT code, r²SCAN DFPT Γ-point phonons, permittivity and Born charges with their ground state (10 atoms, 192 k-points, further k-points of its own for the field's response): 2.8 min on 4 vCPUs (Intel Xeon Platinum 8488C).", "pydefect, finite-size charge corrections, 4 runs: 2 s each on 4 vCPUs (Intel Xeon), summing to 8 s.", "Its runs, timed or not, include those on the perfect crystal, and any on an element, but not those behind its hull of competing phases."]}}